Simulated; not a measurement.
{"formula": "Sc4RuCu2", "space_group": "R-3m", "property": "relaxed structure and formation energy", "method": {"name": "r²SCAN", "program": "dft", "known_error": "On alloys and other crystals with few anions or none in our tests, it missed measured formation enthalpies by 0.05 eV per atom and volumes by 1.5% on average. Its competing phases and elements may have used any of our builds. Put on one zero, their energies agreed within 0.13 meV per atom in nine of ten, but about one magnetic run in fifty ended in another state."}, "notes": ["A learned potential took the relaxation's first steps, and DFT finished it. No distortion of lower symmetry was looked for, except any that an order of spins or orbitals brings, so the crystal may be unstable against one.", "The hull is built from a list of measured and predicted phases of these elements, in the same method. Most of those were relaxed by a learned potential and then loosely by DFT, which in a few left the potential's cell as it was.", "In our tests the cohesive energies of 22 transition metals missed by 0.4 eV per atom on average, and a compound carries its elements' errors in proportion.", "The states at the Fermi level are averaged over about 0.1 eV.", "A label such as Sc1 counts that element's sites, in the structure's order.", "The formation energy is relative to hcp Sc (ferromagnetic in r²SCAN, unlike the real metal; the moments lower that metal by about 40 meV per Sc atom), hcp Ru and fcc Cu.", "Our list of phases has no other structure of this formula, so none was compared."], "structure": {"cell": {"a": 4.537, "c": 21.991}, "sites": [["Sc", "6c", 0, 0, 0.1243], ["Sc", "6c", 0, 0, 0.3768], ["Ru", "3a", 0, 0, 0], ["Cu", "6c", 0, 0, 0.2552]], "relaxed_in": "r²SCAN", "before_relaxation": {"source": "a calculated one from the Alexandria database", "space_group": "R-3m", "cell": {"a": 4.569, "c": 22.109}, "sites": [["Sc", "6c", 0, 0, 0.1243], ["Sc", "6c", 0, 0, 0.3767], ["Ru", "3a", 0, 0, 0], ["Cu", "6c", 0, 0, 0.2544]]}}, "values": {"formation_energy_eV_per_atom": -0.292, "energy_above_hull_meV_per_atom": 79, "cohesive_energy_eV_per_atom": 4.61, "band_gap_eV": 0.0, "states_at_fermi_level_per_eV_per_atom": 0.71, "unenhanced_sommerfeld_coefficient_mJ_per_K2_per_mol_of_atoms": 1.68, "density_g_per_cm3": 5.18, "volume_Å3_per_atom": 18.67, "magnetic_order": "none", "dimensions_of_bonding": 3, "is_polar": false, "nearest_neighbours_Å": {"Sc–Cu": 2.68, "Sc–Ru": 2.73}, "neighbours": {"Sc1": "1 Ru at 2.73 Å, 4 Cu (3 at 2.81 and 1 at 2.88 Å) and 6 Sc (3 at 3.16 and 3 at 3.22 Å)", "Sc2": "4 Cu (1 at 2.68 and 3 at 2.73 Å), 3 Ru at 2.79 Å and 6 Sc (3 at 3.16 and 3 at 3.24 Å)", "Ru": "8 Sc (2 at 2.73 and 6 at 2.79 Å) and 6 Cu at 3.13 Å", "Cu": "8 Sc at 2.68 to 2.88 Å and 3 Ru at 3.13 Å"}, "lowest_mixture_of_other_formulas": [{"formula": "ScCu", "space_group": "Pm-3m", "share_of_atoms": 0.571, "formation_energy_eV_per_atom": -0.27, "structure_is_from": "the Materials Project"}, {"formula": "Sc2Ru", "space_group": "I4/mmm", "share_of_atoms": 0.429, "formation_energy_eV_per_atom": -0.506, "structure_is_from": "OQMD"}], "energy_above_that_mixture_meV_per_atom": 79}, "notes_on_the_results": {"notes": ["No lower state came from starting with parallel or opposed spins."]}, "run_times": {"relaxation_and_ground_state": ["The learned potential PET-MAD, first guess at the structure, which DFT may not use (7 atoms): 12 s on 4 vCPUs (Intel Xeon).", "r²SCAN single point, 9 runs: from 7 s (7 atoms, 256 k-points, light settings) to 27 s (14 atoms, 128 k-points, spin-polarised, light settings) on 4 vCPUs, summing to 2.3 min.", "r²SCAN single point, 2 runs (14 atoms, 128 k-points, spin-polarised, light settings): 14 to 15 s each on 16 vCPUs (AMD EPYC).", "r²SCAN relaxation (7 atoms, 256 k-points, 7 steps): 14 s on 4 vCPUs (AMD EPYC).", "r²SCAN single point with band energies (7 atoms, 392 k-points, bands at 180 k-points): 15 s on 4 vCPUs (AMD EPYC).", "Together these used 20 vCPU-minutes."]}}